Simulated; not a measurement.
{"formula": "Ca2MgTeO6", "space_group": "C2/m", "property": "electric field gradients and quadrupole couplings", "method": {"name": "r²SCAN", "program": "dft", "known_error": "In our tests on 74 crystals, 83 quadrupole couplings of various elements lay typically 10% from the measured ones, and within 25% four times in five, though small ones can be far off."}, "notes": ["The gradients are for atoms at rest. Vzz is the tensor's principal value of largest size. A coupling is the size of eQVzz/h, for the isotope's tabulated quadrupole moment Q (Stone, IAEA, INDC(NDS)-0833, 2021). A site's number counts its element's sites in the structure's order.", "Spin–orbit coupling is left out, which can move the gradients at and beside Te. In our tests it moved some heavy elements' by next to nothing, and Bi's in Bi₂Se₃ by over half.", "The remaining notes are on the crystal's structure and ground state.", "The gap in r²SCAN is typically 20 to 30% too narrow, by our tests."], "caution": "Some of these results are doubtful; see the notes after them.", "values": {"sites": {"Ca": {"Vzz_1e21_V_per_m2": -2.56, "asymmetry": 0.44, "isotope": "43Ca", "quadrupole_coupling_size_MHz": 2.53, "highest_NQR_line_MHz": 0.531}, "Mg": {"Vzz_1e21_V_per_m2": 0.35, "asymmetry": 1.0, "isotope": "25Mg", "quadrupole_coupling_size_MHz": 1.67, "highest_NQR_line_MHz": 0.443}, "Te": {"Vzz_1e21_V_per_m2": -0.97, "asymmetry": 0.94}, "O1": {"Vzz_1e21_V_per_m2": 10.5, "asymmetry": 0.1, "isotope": "17O", "quadrupole_coupling_size_MHz": 6.52, "highest_NQR_line_MHz": 1.95}, "O2": {"Vzz_1e21_V_per_m2": 9.99, "asymmetry": 0.08, "isotope": "17O", "quadrupole_coupling_size_MHz": 6.18, "highest_NQR_line_MHz": 1.85}}}, "structure": {"cell": {"a": 9.478, "b": 5.489, "c": 5.502, "beta": 125.11}, "sites": [["Ca", "4i", 0.249, 0, 0.7338], ["Mg", "2a", 0, 0, 0], ["Te", "2d", 0, 0.5, 0.5], ["O", "4i", 0.2618, 0, 0.1683], ["O", "8j", 0.0517, 0.2562, 0.3126]], "relaxed_in": "r²SCAN", "starting_structure": "a calculated one, made by putting other elements into a structure from the Materials Project or the Crystallography Open Database and relaxing it with the learned potential PET-OMat"}, "ground_state": {"method": "r²SCAN", "program": "dft", "energy_above_hull_meV_per_atom": 19, "magnetic_order": "none"}, "notes_on_the_results": {"notes": ["Where the asymmetry is near 1, Vzz's sign and axis say little.", "The remaining notes are on the crystal's structure and ground state.", "The crystal lies 19 meV per atom above another structure of this formula, one from Alexandria in space group P2_1/c."]}, "run_times": {"this_property": ["r²SCAN single point with electric field gradients (10 atoms, 7×7×7 k-mesh): 12 s on 4 vCPUs (AMD EPYC)."]}}